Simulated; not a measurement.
{"formula": "Sr2BiTaO6", "space_group": "C2/m", "property": "effective masses", "method": {"name": "r²SCAN without spin–orbit coupling or phonons, as the bare bands' conductivity masses, averaged over each edge's carriers at 300 K", "program": "The DFT code and BoltzTraP2 26.3.1", "known_error": "Without spin–orbit coupling, masses in compounds of Tl, Pb, Bi, Po or At can be far off, and in our tests on two lead chalcogenides were about four times the measured ones or more."}, "notes": ["A carrier's mass is the harmonic mean over directions.", "The distance to the next band is the least at one k-point, among the states within 0.1 eV of the edge.", "Spin–orbit coupling on its heavy atoms can change the masses markedly.", "Coordinates of k are in the reciprocal axes of the conventional cell.", "The remaining notes are on the crystal's structure and ground state.", "With spin–orbit coupling a gap in r²SCAN is usually too narrow, so it needn't be nearer the real one than the gap without."], "values": {"electron_mass_mₑ": 0.55, "electron_masses_by_direction_mₑ": {"normal to the ab plane": 0.43, "along b": 0.46, "along a": 1.0}, "electron_density_of_states_mass_mₑ": 0.57, "effective_density_of_conduction_states_at_300_K_per_cm3": 1.1e+19, "conduction_bottom_at": "zone-boundary point k = (1, 0, −0.5)", "distance_to_the_next_conduction_band_eV": 0.33, "hole_mass_mₑ": 0.54, "hole_masses_by_direction_mₑ": {"at 6° from the normal to the ab plane": 0.48, "across that direction": 0.59}, "hole_density_of_states_mass_mₑ": 0.94, "effective_density_of_valence_states_at_300_K_per_cm3": 2.3e+19, "valence_top_at": "zone-boundary point k = (0.5, 0.5, 0)", "distance_to_the_next_valence_band_eV": 1.56}, "structure": {"cell": {"a": 10.141, "b": 5.917, "c": 5.974, "beta": 124.45}, "sites": [["Sr", "4i", 0.2465, 0, 0.7284], ["Bi", "2a", 0, 0, 0], ["Ta", "2d", 0, 0.5, 0.5], ["O", "4i", 0.2747, 0, 0.1713], ["O", "8j", 0.0597, 0.2647, 0.3338]], "relaxed_in": "r²SCAN", "starting_structure": "a calculated one, made by putting other elements into a structure from the Materials Project or the Crystallography Open Database and relaxing it with the learned potential PET-OMat"}, "ground_state": {"method": "r²SCAN", "program": "dft", "energy_above_hull_meV_per_atom": 46, "magnetic_order": "none"}, "notes_on_the_results": {"notes": ["The remaining notes are on the crystal's structure and ground state.", "Without spin–orbit coupling, a wide gap in r²SCAN of an oxide of Bi is typically within about 10% of the measured edge of absorption."]}, "run_times": {"this_property": ["r²SCAN single point with band energies (10 atoms, 4×4×4 k-mesh, bands at 100 k-points): 18 s on 4 vCPUs (AMD EPYC).", "r²SCAN single point with band energies, 4 runs (10 atoms, 4×4×4 k-mesh): from 7 s (bands at 262 k-points) to 12 s (bands at 278 k-points) on 16 vCPUs, summing to 36 s.", "BoltzTraP2, band interpolation and Boltzmann transport (10 atoms, 3 bands, 612 irreducible k-points): 10 s on 4 vCPUs (AMD EPYC).", "Together these used 11 vCPU-minutes."]}}